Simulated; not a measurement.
{"formula": "CsZnBP2O8", "space_group": "P-1", "property": "large polarons", "method": {"name": "r²SCAN, by Fröhlich's model and Feynman's solution of it, from the band masses, the Born charges and the vibrations at Γ", "program": "dft", "known_error": "In our tests on six simple semiconductors and halides, the electrons' coupling lay within 20% of the value that follows from measurements in five (listed by Devreese, arXiv:cond-mat/0004497) and was half of it in CuCl (whose measured phonon we took from memory), and holes, edges of d or f bands and compounds of Pb, Bi or Po weren't tested."}, "notes": ["Masses are in electron masses, at the polar phonons' energy from each band edge, and α is the Fröhlich coupling. The model leaves out short-range forces, which can trap a carrier whatever its α.", "Here k is in the reciprocal vectors of the cell that is given.", "The remaining notes are on the crystal's structure and ground state.", "The gap in r²SCAN is typically 20 to 30% too narrow, by our tests."], "values": {"electron_frohlich_coupling": 3.8, "electron_polaron_binding_meV": 171, "electron_polaron_mass_m_e": 1.4, "hole_frohlich_coupling": null, "hole_polaron_binding_meV": null, "hole_polaron_mass_m_e": null, "mean_longitudinal_polar_phonon_meV": 43}, "structure": {"cell": {"a": 7.53, "b": 7.903, "c": 8.032, "alpha": 117.93, "beta": 102.84, "gamma": 104.64}, "sites": [["Cs", "2i", 0.2377, 0.3494, 0.0939], ["Zn", "2i", 0.2965, 0.7077, 0.7572], ["B", "2i", 0.2028, 0.9342, 0.4336], ["P", "2i", 0.0567, 0.2279, 0.4346], ["P", "2i", 0.4601, 0.901, 0.2277], ["O", "2i", 0.0475, 0.7602, 0.4147], ["O", "2i", 0.0851, 0.8029, 0.7555], ["O", "2i", 0.1019, 0.0297, 0.3499], ["O", "2i", 0.2476, 0.426, 0.5492], ["O", "2i", 0.2979, 0.8302, 0.3011], ["O", "2i", 0.3428, 0.0917, 0.6469], ["O", "2i", 0.399, 0.7203, 0.0086], ["O", "2i", 0.4867, 0.1108, 0.2576]], "relaxed_in": "r²SCAN", "starting_structure": "a measured one from the Crystallography Open Database"}, "ground_state": {"method": "r²SCAN", "program": "dft", "energy_above_hull_meV_per_atom": 0, "magnetic_order": "none"}, "notes_on_the_results": {"notes": ["ε∞ is 2.46 and ε₀ is 6.21, and 1/ε∞ − 1/ε₀, as a mean over directions, is 0.244. The longitudinal polar modes that screen most lie between 8 and 150 meV. One mean stands for them only roughly.", "Electrons, at Γ: the conductivity mass is 0.56, and α uses ⟨√m⟩² = 0.56. Summed over the polar modes, α is 3.80, and with a mean phonon of 43 meV the length √(ħ/2mω) is 12.7 Å. The polaron is bound by 171 meV, and its mass is 1.4.", "Holes, at a point near k = (0.06, 0.14, −0.53): the conductivity mass is 14, and α uses ⟨√m⟩² = 13. Summed over the polar modes, α is 18.49, and with a mean phonon of 43 meV the length √(ħ/2mω) is 2.6 Å. The polaron is bound by 1670 meV, and its mass is 40000. With the band's anisotropy, the coupling adds to the polaron's mass, to first order, as α = 23.28 would in a round band. By direction and band, the masses run from about 5.4 to 67 or more, so one mass stands for them only roughly. The polaron's binding and mass are unsure, since so strongly coupled a carrier may well trap itself and hop, which a large polaron's model doesn't describe. Many carriers would lie further from the edge than the band was followed, so the conductivity mass and the polaron's mass are rough. None of these numbers for the holes counts as a value, since in some directions their band turns back short of the energy at which its mass is fitted, so that the fitted masses jump from one direction to the next, and since in r²SCAN another valley at a point near k = (0.13, 0.45, −0.42), or a flat stretch of the band, lies within 0.05 eV of their edge, and the model leaves that out.", "Each band within 0.12 eV of an edge is calculated out to 0.4 Å⁻¹ from it, and interpolated smoothly between the calculated directions. The conductivity mass is from the carriers' mean squared speed in those bands, by Boltzmann's weights. Their kT is set to two fifths of the phonons' energy, so that a parabolic band's current would be carried at that energy.", "For the coupling and the range of masses, a band is taken as a parabola in each direction, which understates α and the polaron's mass where it flattens further out. Where it doesn't reach the phonons' energy, the parabola is fitted where it comes nearest to that, and is rough. In the coupling, a split-off band counts by its Boltzmann factor at 300 K, or is left out if it's over 0.04 eV away and flat in some direction. A polaron's mass is the conductivity mass times the factor that Feynman's whole solution gives for the ellipsoid that best fits its band."]}, "run_times": {"this_property": ["r²SCAN DFPT Γ-point phonons, permittivity and Born charges with their ground state (26 atoms, 3×3×3 k-mesh, further k-points of its own for the field's response): 37 s on 16 vCPUs (AMD EPYC).", "r²SCAN single point with band energies, 5 runs (26 atoms, 3×3×3 k-mesh): from 10 s (bands at 7 k-points) to 48 s (bands at 393 k-points) on 16 vCPUs, summing to 1.7 min.", "r²SCAN single point with band energies (26 atoms, 3×3×3 k-mesh, bands at 1 k-point): 23 s on 4 vCPUs (Intel Xeon).", "Together these used 38 vCPU-minutes."]}}